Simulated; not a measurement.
{"step": "cyclo[CH(CH3)CH2CH2CH2CH2]* → cyclo[C(CH3)CH2CH2CH2CH2]* + H*", "face": "Ir(211)", "about": "Part of a network of reactions for the thermal atomic layer deposition of Ir on itself. The slab was cut from the crystal at rev-vdW-DF2's lattice (a = 3.859 Å), and is 8.5 Å thick, with its lowest 50% of atoms held. It has (111) terraces three atoms wide, between (100) steps. In rev-vdW-DF2's tests of this slab with Cl, CO and an adatom, a finer k-mesh than the energies' moved an energy of adsorption by up to 0.008 eV (0.4%), a wider cell (where the site was the same) by 0.009 eV (0.5%), and more held layers by 0.02 eV (1.2%), where the percentages are of those energies' mean size.", "method": "Plane-wave PAW DFT in our DFT code. rev-vdW-DF2 made the structures and vibrations, from starts that learned potentials proposed, and r²SCAN+rVV10, optB88-vdW and RPBE are single points on those structures. optB88-vdW is close kin to rev-vdW-DF2, so their agreement shows little, and RPBE has no dispersion, so it binds large fragments too weakly. A star marks what is adsorbed. Each fragment is alone in its cell on a clean face, where a film that grows is crowded and rough. Energies are electronic, with no zero-point energy unless they say so. The slab is Ir72, with its lowest 36 atoms held, in a cell of 1.09 nm² by 27.5 Å, with a dipole correction. Its k-mesh is 2×2 shifted for structures and 3×3 shifted for energies, which are extrapolated from a Gaussian smearing of 0.2 eV. Each energy had a search for lower electronic states. rev-vdW-DF2's also tested for a magnet, and the other methods have spin only where it found one. Wavenumbers are with the slab held still, so by the reduced mass the stretch of a bond to one of its atoms is too low, by up to about half where that atom is much the lighter. Reactants and products are each at their lowest found, and apart, from runs that aren't among those timed here. Free molecules and solids were relaxed in rev-vdW-DF2 too, in cells and meshes of their own, and each method has one cutoff for them and the slab. Atoms count as bonded within 1.22 times the sum of their covalent radii plus 0.1 Å, and hollows of different stacking aren't told apart.", "search": "The learned potential PET-MAD began 18 scans and 40 guesses with the bonds half made, and refined the lowest, which it also tried at 24 other places. Another learned potential climbed from 32 copies of the lowest tops. DFT tried 4 of the lowest paths, and a lower one may exist. Moves between sites and conformers are taken to be faster than the step. One calculator jumped between all these structures, which is the likely cause of any warning on its trajectory's energy.", "known_errors": ["Against 15 barriers of small molecules on Ru, Rh, Ir and NiAl, derived from measurements (three are those of functionals that match molecular beams, one of them RPBE), the mean absolute error was 0.41 eV (46% of the mean size) in rev-vdW-DF2, 0.50 (55%) in r²SCAN+rVV10, 0.35 (39%) in optB88-vdW and 0.16 (18%) in RPBE. On average rev-vdW-DF2 put the 7 from the gas 0.56 eV (77%) too low, the 5 splittings on the surface 0.29 eV (31%) too low and the 3 recombinations 0.28 eV (22%) too high. In rev-vdW-DF2, 29 differences between them of over 0.2 eV (0.87 on average) were 58% off, and 86% had the right sign. So rev-vdW-DF2 missed our pass mark (0.2 eV and 25%, with differences under 50% off and 85% right in sign). RPBE met it. Trends between faces are barely tested. No measured case had a halogen, a precursor or a large ligand, or was on Mo or a silicide.", "A random 162 steps were searched again on PET-MAD alone, about three times as hard and from another seed. In rev-vdW-DF2 its top was over 0.1 eV lower (about 14% of a typical barrier) in 24, and that much higher in 11. Only 10 of the lower ones were converged saddles that lead to the products, and those were at most 0.5 eV lower.", "As a test of the program alone, VASP made r²SCAN+rVV10 single points on the same structures for 1099 steps of smaller fragments without spin. Its barriers differed from our DFT code's by a mean 0.004 eV (0.6% of their mean size), and by at most 0.03."], "outcome": "The top is a saddle that was converged on DFT's forces, with a negative curvature along its mode. DFT relaxations from its two sides gave the structures before and after it. Those could stop at 0.05 eV/Å, so either may be a shelf and no true minimum.", "top_above_the_reactants_eV": {"rev-vdW-DF2": 0.33, "r²SCAN+rVV10": 0.19, "optB88-vdW": 0.5, "RPBE": 0.77, "range": "0.58 eV, 130% of their mean size (0.31 eV without RPBE)"}, "top_above_the_free_molecule_eV": {"rev-vdW-DF2": -0.53, "r²SCAN+rVV10": -0.89, "optB88-vdW": -0.45, "RPBE": 0.97, "range": "1.86 eV, 262% of their mean size (0.44 eV without RPBE)", "signs": "differ, but only by RPBE's"}, "reaction_energy_eV": {"rev-vdW-DF2": -0.68, "r²SCAN+rVV10": -0.89, "optB88-vdW": -0.55, "RPBE": -0.3, "range": "0.59 eV, 98% of their mean size (0.34 eV without RPBE)", "signs": "agree"}, "rates": {"about": "By transition-state theory, at kT/h over the highest in free energy of the top and the two sides, with no tunnelling, diffusion or count of equivalent paths. Where two fragments meet, a constant is per site, and is to be multiplied by both coverages. The adsorbate's atoms vibrate harmonically on a rigid slab, with imaginary modes and those under 50 cm⁻¹ raised to that, which understates the entropy of what is loosely bound.", "°C": [200, 300, 400], "forward": {"rev-vdW-DF2_zero_point_change_to_the_top_eV": -0.14, "rev-vdW-DF2_prefactor_over_the_top_at_300_°C_per_s": "5.4e+11", "log10_rate_constant_per_s": {"rev-vdW-DF2": [9.7, 10.1, 10.3], "r²SCAN+rVV10": [11.2, 11.3, 11.4], "optB88-vdW": [7.9, 8.6, 9.1], "RPBE": [5.0, 6.2, 7.1], "range": [6.2, 5.1, 4.3], "range_without_RPBE": [3.3, 2.7, 2.3]}}, "backward": {"rev-vdW-DF2_zero_point_change_to_the_top_eV": -0.02, "rev-vdW-DF2_prefactor_over_the_top_at_300_°C_per_s": "7.5e+12", "log10_rate_constant_per_s": {"rev-vdW-DF2": [2.3, 4.2, 5.5], "r²SCAN+rVV10": [1.5, 3.5, 4.9], "optB88-vdW": [1.8, 3.8, 5.2], "RPBE": [1.6, 3.6, 5.0], "range": [0.8, 0.7, 0.6], "range_without_RPBE": [0.8, 0.7, 0.6]}}, "from_the_gas": {"about": "Of an ideal gas that is trapped at every collision, and then either leaves or takes this step, on 15 sites a nm².", "collisions_per_site_and_s_at_10_Pa": [8800.0, 8000.0, 7400.0], "log10_chance_per_collision": {"rev-vdW-DF2": [0.0, 0.0, -0.2], "r²SCAN+rVV10": [0.0, 0.0, 0.0], "optB88-vdW": [0.0, -0.1, -0.5], "RPBE": [-13.6, -12.0, -10.9], "range": [13.6, 12.0, 10.9], "range_without_RPBE": [0.0, 0.1, 0.5]}}}, "in_rev-vdW-DF2": {"apart": {"cyclo[CH(CH3)CH2CH2CH2CH2]*": "H to 1 Ir", "cyclo[C(CH3)CH2CH2CH2CH2]*": "H to 1 Ir (×2); C to 1 Ir", "H*": "H to 2 Ir"}, "along_the_path": {"before": {"eV_against_the_top_on_the_structures_mesh": -0.34, "parting_C5–H6_Å": 1.16, "bonded": "H to 1 Ir"}, "top": {"eV_against_the_top_on_the_structures_mesh": 0.0, "parting_C5–H6_Å": 1.41, "bonded": "C to 1 Ir (×2); H to 1 Ir (×2)"}, "after": {"eV_against_the_top_on_the_structures_mesh": -0.39, "parting_C5–H6_Å": 2.22, "bonded": "C to 1 Ir (×2); H to 2 Ir; H to 1 Ir"}}, "at_the_top": {"bonds_to_the_slab_Å": {"C5–Ir(s)": [2.33], "H6–Ir(s)": [1.78], "C7–Ir(s)": [2.42], "H9–Ir(s)": [1.88]}, "own_bonds_Å": {"C1–C5": 1.52, "C5–C7": 1.53, "C7–H9": 1.18, "C7–C10": 1.54, "C10–C13": 1.53, "C5–C16": 1.54, "C13–C16": 1.52}, "bader_charge_e": 0.2, "bader_charges_e": {"C1": 0.02, "C5": -0.08, "C7": -0.04, "C10": 0.05, "C13": 0.03, "C16": 0.03}, "work_function_eV": {"clean": 5.53, "with_it": 4.17}, "d_band_centre_of_the_bonded_atoms_when_clean_eV": -1.9, "largest_move_of_a_slab_atom_Å": 0.13, "wavenumbers_cm-1": "651i 54 71 78 134 181 230 250 265 316 365 427 539 591 696 751 795 816 841 890 900 963 984 1011 1024 1075 1111 1126 1160 1175 1202 1217 1253 1276 1300 1348 1373 1399 1408 1414 1431 1505 1543 2106 2529 2866 2913 2933 2946 2956 2978 2990 3002 3003", "structure_Å": "C1 0.00 0.00 2.32; H2 0.13 0.02 3.41; H3 0.36 -0.97 1.93; H4 0.63 0.79 1.87; C5 -1.47 0.23 2.00; H6 -1.32 0.52 0.62; C7 -2.42 -0.84 2.55; H8 -1.87 -1.66 3.04; H9 -3.06 -1.45 1.77; C10 -3.44 -0.11 3.43; H11 -4.43 -0.59 3.44; H12 -3.06 -0.10 4.47; C13 -3.46 1.32 2.89; H14 -4.14 1.38 1.99; H15 -3.87 2.06 3.59; C16 -2.02 1.58 2.47; H17 -1.42 1.89 3.35; H18 -1.91 2.38 1.72; Ir(s) -2.42 -0.80 0.13"}}, "notes": ["In RPBE the reactant lies above the free molecule at this structure, so that method's rates here mean little.", "No barrier was sought between the gas and its adsorbed state."], "run_times": ["a search for a fragment's poses with the learned potential PET-MAD (90 atoms): 1,348 s on 16 vCPUs (Intel Xeon).", "a search for a step's saddles with the learned potential PET-MAD (90 atoms): 971 s on 16 vCPUs (Intel Xeon).", "rev-vdW-DF2 search for a saddle and its ends in our DFT code, with the learned potential PET-MAD choosing the steps, 2 runs (90 atoms): 700 to 1,079 s each on 16 vCPUs (AMD EPYC).", "rev-vdW-DF2 relaxation of a slab in our DFT code (72 atoms): 37 s on 16 vCPUs (AMD EPYC).", "rev-vdW-DF2 single point on a slab in our DFT code, with a search for lower electronic states, 3 runs (72 to 90 atoms): 43 to 1,073 s each on 16 vCPUs (AMD EPYC, Intel Xeon).", "r²SCAN+rVV10 single point on a slab in our DFT code, with a search for lower electronic states, 2 runs (72 to 90 atoms): 229 to 302 s each on 16 vCPUs (AMD EPYC).", "optB88-vdW single point on a slab in our DFT code, with a search for lower electronic states, 2 runs (72 to 90 atoms): 76 to 149 s each on 16 vCPUs (AMD EPYC, Intel Xeon).", "RPBE single point on a slab in our DFT code, with a search for lower electronic states, 2 runs (72 to 90 atoms): 45 to 53 s each on 16 vCPUs (AMD EPYC).", "searches for saddles and their ends with a learned potential, and not DFT (90 atoms): 23 s on one shared H100.", "rev-vdW-DF2 force constants of an adsorbate by finite differences in our DFT code, 3 runs (90 atoms): 792 to 963 s each on 16 vCPUs (AMD EPYC)."]}